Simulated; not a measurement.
{"formula": "TaMnRhGa", "space_group": "F-43m", "property": "magnetic ground state among collinear orders", "method": {"name": "r²SCAN", "program": "dft", "known_error": "On insulators without a U in our tests, it told rightly whether a magnet has a net moment or is an antiferromagnet in 124 of 135, missed measured ordered moments by 0.4 μB on average, and gave an order to 9 of 22 that really have none. Its competing phases and elements may have used any of our builds. Put on one zero, their energies agreed within 0.13 meV per atom in nine of ten, but about one magnetic run in fifty ended in another state."}, "notes": ["The values leave out spin–orbit coupling.", "In an intermetallic compound, boride, carbide or silicide of a transition metal, the gap in r²SCAN can be too wide as well as too narrow."], "structure": {"cell": {"a": 6.056}, "sites": [["Ta", "4a", 0, 0, 0], ["Mn", "4c", 0.25, 0.25, 0.25], ["Rh", "4d", 0.75, 0.75, 0.75], ["Ga", "4b", 0.5, 0.5, 0.5]], "relaxed_in": "r²SCAN", "starting_structure": "a calculated one from the Open Quantum Materials Database"}, "values": {"magnetic_order": "none", "kind_of_order_is_decided_in_this_method": true, "net_moment_μB_per_formula_unit": 0.0}, "ground_state": {"method": "r²SCAN", "program": "dft", "energy_above_hull_meV_per_atom": 89}, "notes_on_the_results": {"notes": ["This is the lowest state found from four collinear starts. With the two compared states relaxed and with the full k-points, the best magnetic state is antiferromagnetic, with moments of up to 3.0 μB, and lies 152 meV per Mn higher."]}}